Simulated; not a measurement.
{"formula": "La6RhBi2", "space_group": "P-62m", "property": "relaxed structure and formation energy", "method": {"name": "r²SCAN+rVV10", "program": "our DFT code", "known_error": "On compounds with a large volume per atom in our tests, it missed measured formation enthalpies by 0.06 eV per atom and volumes by 1.7% on average. Its competing phases and elements may have used any of our builds. Put on one zero, their energies agreed within 0.13 meV per atom in nine of ten, but about one magnetic run in fifty ended in another state."}, "notes": ["A learned potential took the relaxation's first steps, and DFT finished it. No distortion of lower symmetry was looked for, except any that an order of spins or orbitals brings, so the crystal may be unstable against one.", "The values with spin–orbit coupling rest on a further run, with no atom moved and the spins started along c. All the others leave it out. In our tests on six compounds, our DFT code and VASP differed by 0.01 eV per atom on average in the coupling's effect on the formation energy.", "The hull is built from a list of measured and predicted phases of these elements, in the same method. Most of those were relaxed by a learned potential and then loosely by DFT, which in a few left the potential's cell as it was.", "In our tests the cohesive energies of 22 transition metals missed by 0.4 eV per atom on average, and a compound carries its elements' errors in proportion.", "Without spin–orbit coupling, which lowers free atoms of Tl, Pb, Bi and Po, the cohesive energy is too high.", "The states at the Fermi level are averaged over about 0.1 eV.", "A label such as La1 counts that element's sites, in the structure's order.", "The formation energy is relative to double hcp La, fcc Rh and rhombohedral Bi.", "Our list of phases has no other structure of this formula, so none was compared.", "r²SCAN+rVV10 can give a metal moments that are too large, or that the real one lacks, and can choose the wrong order."], "caution": "Some of these results are doubtful; see the notes after them.", "structure": {"cell": {"a": 8.852, "c": 4.236}, "sites": [["La", "3f", 0.4096, 0, 0], ["La", "3g", 0.7644, 0, 0.5], ["Rh", "1a", 0, 0, 0], ["Bi", "2d", "1/3", "2/3", 0.5]], "relaxed_in": "r²SCAN+rVV10", "before_relaxation": {"source": "a calculated one from the Alexandria database", "space_group": "P-62m", "cell": {"a": 8.902, "c": 4.212}, "sites": [["La", "3f", 0.409, 0, 0], ["La", "3g", 0.7619, 0, 0.5], ["Rh", "1a", 0, 0, 0], ["Bi", "2d", "1/3", "2/3", 0.5]]}}, "values": {"formation_energy_eV_per_atom": -0.781, "energy_above_hull_meV_per_atom": 41, "cohesive_energy_eV_per_atom": 4.81, "band_gap_eV": 0.0, "states_at_fermi_level_per_eV_per_atom": 0.83, "unenhanced_sommerfeld_coefficient_mJ_per_K2_per_mol_of_atoms": 1.97, "density_g_per_cm3": 7.82, "volume_Å3_per_atom": 31.93, "magnetic_order": "ferromagnetic", "kind_of_order_is_decided_in_this_method": false, "net_moment_μB_per_formula_unit": 1.63, "formation_energy_with_spin_orbit_eV_per_atom": -0.771, "band_gap_with_spin_orbit_eV": 0.0, "states_at_fermi_level_with_spin_orbit_per_eV_per_atom": 0.82, "dimensions_of_bonding": 3, "is_polar": false, "nearest_neighbours_Å": {"La–Rh": 2.97, "La–Bi": 3.41}, "neighbours": {"La1": "4 Bi at 3.41 Å, 1 Rh at 3.63 Å and 6 La (2 at 3.79 and 4 at 3.80 Å)", "La2": "2 Rh at 2.97 Å (91° apart), 2 Bi at 3.47 Å and 8 La (2 at 3.61, 2 at 3.79 and 4 at 3.80 Å)", "Rh": "9 La (6 at 2.97 and 3 at 3.63 Å)", "Bi": "9 La (6 at 3.41 and 3 at 3.47 Å)"}, "lowest_mixture_of_other_formulas": [{"formula": "La2Bi", "space_group": "I4/mmm", "share_of_atoms": 0.5, "formation_energy_eV_per_atom": -0.93, "structure_is_from": "the Materials Project"}, {"formula": "La7Rh3", "space_group": "P6_3mc", "share_of_atoms": 0.278, "formation_energy_eV_per_atom": -0.552, "structure_is_from": "the Materials Project"}, {"formula": "La5RhBi2", "space_group": "Pbam", "share_of_atoms": 0.222, "formation_energy_eV_per_atom": -0.918, "structure_is_from": "Alexandria"}], "energy_above_that_mixture_meV_per_atom": 41}, "notes_on_the_results": {"notes": ["The relaxed crystal is itself among the listed phases, one built by analogy.", "The magnetic order is undecided, since the lowest states are too close to rank with confidence.", "In its magnetic order, a distortion strains the crystal by up to 0.6% and shifts atoms by up to 0.07 Å, which is averaged out in the structure that is given."]}, "run_times": {"relaxation_and_ground_state": ["The learned potential PET-MAD, first guess at the structure, which DFT may not use (9 atoms): 10 s on 4 vCPUs (AMD EPYC).", "Our DFT code, r²SCAN+rVV10 single point, 3 runs (9 atoms): from 28 s (128 k-points, light settings) to 75 s (128 k-points, spin-polarised, light settings) on 4 vCPUs, summing to 2.3 min.", "Our DFT code, r²SCAN+rVV10 single point, 6 runs (spin-polarised): from 23 s (18 atoms, 4×4×4 k-mesh, light settings) to 2.8 min (18 atoms, 64 k-points, light settings) on 16 vCPUs, summing to 8.6 min.", "Our DFT code, r²SCAN+rVV10 relaxation, 7 runs (spin-polarised): from 37 s (9 atoms, 225 k-points, 5 steps) to 3.4 min (18 atoms, 72 k-points, 7 steps) on 16 vCPUs, summing to 14 min.", "Our DFT code, r²SCAN+rVV10 single point with band energies (9 atoms, 432 k-points, bands at 160 k-points, spin-polarised): 3.6 min on 16 vCPUs (Intel Xeon).", "Our DFT code, r²SCAN+rVV10 single point with density of states (9 atoms, 64 k-points, 512-point k-mesh for the density of states, spin-polarised): 38 s on 16 vCPUs (AMD EPYC).", "Our DFT code, r²SCAN+rVV10+SOC single point with density of states (9 atoms, 64 k-points, 512-point k-mesh for the density of states): 1.8 min on 16 vCPUs (AMD EPYC).", "Together these used 7.8 vCPU-hours."]}}